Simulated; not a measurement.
{"formula": "CaY4Cu5", "space_group": "P4/mmm", "property": "relaxed structure and formation energy", "method": {"name": "r²SCAN", "program": "dft", "known_error": "On alloys and other crystals with few anions or none in our tests, it missed measured formation enthalpies by 0.05 eV per atom and volumes by 1.5% on average. Its competing phases and elements may have used any of our builds. Put on one zero, their energies agreed within 0.13 meV per atom in nine of ten, but about one magnetic run in fifty ended in another state."}, "notes": ["A learned potential took the relaxation's first steps, and DFT finished it. No distortion of lower symmetry was looked for, except any that an order of spins or orbitals brings, so the crystal may be unstable against one.", "The hull is built from a list of measured and predicted phases of these elements, in the same method. Most of those were relaxed by a learned potential and then loosely by DFT, which in a few left the potential's cell as it was.", "In our tests the cohesive energies of 22 transition metals missed by 0.4 eV per atom on average, and a compound carries its elements' errors in proportion.", "The states at the Fermi level are averaged over about 0.1 eV.", "A label such as Y1 counts that element's sites, in the structure's order.", "The formation energy is relative to fcc Ca, hcp Y (ferromagnetic in r²SCAN, unlike the real metal; the moments lower that metal by about 40 meV per Y atom) and fcc Cu.", "Our list of phases has no other structure of this formula, so none was compared."], "values": {"formation_energy_eV_per_atom": -0.179, "energy_above_hull_meV_per_atom": 40, "cohesive_energy_eV_per_atom": 3.98, "band_gap_eV": 0.0, "states_at_fermi_level_per_eV_per_atom": 0.58, "unenhanced_sommerfeld_coefficient_mJ_per_K2_per_mol_of_atoms": 1.37, "density_g_per_cm3": 5.63, "volume_Å3_per_atom": 21.06, "magnetic_order": "none", "dimensions_of_bonding": 3, "is_polar": false, "nearest_neighbours_Å": {"Y–Cu": 2.92, "Ca–Cu": 3.14}, "neighbours": {"Ca": "8 Cu at 3.14 Å, 4 Ca at 3.48 Å and 2 Y at 3.52 Å", "Y1": "8 Cu (4 at 2.92 and 4 at 3.00 Å), 5 Y (1 at 3.46 and 4 at 3.48 Å) and 1 Ca at 3.52 Å", "Y2": "8 Cu (4 at 3.00 and 4 at 3.01 Å) and 6 Y (1 at 3.45, 1 at 3.46 and 4 at 3.48 Å)", "Cu1": "8 Y at 3.00 Å and 6 Cu (2 at 3.47 and 4 at 3.48 Å)", "Cu2": "4 Y at 2.92 Å, 4 Ca at 3.14 Å and 5 Cu (1 at 3.29 and 4 at 3.48 Å)", "Cu3": "8 Y (4 at 3.00 and 4 at 3.01 Å) and 6 Cu (1 at 3.29, 1 at 3.47 and 4 at 3.48 Å)"}, "lowest_mixture_of_other_formulas": [{"formula": "YCu", "space_group": "Pnma", "share_of_atoms": 0.7, "formation_energy_eV_per_atom": -0.242, "structure_is_from": "the Materials Project"}, {"formula": "Ca2Cu", "space_group": "Pnma", "share_of_atoms": 0.15, "formation_energy_eV_per_atom": -0.084, "structure_is_from": "the Materials Project"}, {"formula": "YCu2", "space_group": "Imma", "share_of_atoms": 0.15, "formation_energy_eV_per_atom": -0.244, "structure_is_from": "the Materials Project"}], "energy_above_that_mixture_meV_per_atom": 40}, "structure": {"cell": {"a": 3.477, "c": 17.415}, "sites": [["Ca", "1a", 0, 0, 0], ["Y", "2g", 0, 0, 0.2024], ["Y", "2g", 0, 0, 0.4009], ["Cu", "1d", 0.5, 0.5, 0.5], ["Cu", "2h", 0.5, 0.5, 0.1122], ["Cu", "2h", 0.5, 0.5, 0.3009]], "relaxed_in": "r²SCAN", "before_relaxation": {"source": "a calculated one from the Alexandria database", "space_group": "P4/mmm", "cell": {"a": 3.483, "c": 17.658}, "sites": [["Ca", "1a", 0, 0, 0], ["Y", "2g", 0, 0, 0.2018], ["Y", "2g", 0, 0, 0.4011], ["Cu", "1d", 0.5, 0.5, 0.5], ["Cu", "2h", 0.5, 0.5, 0.1111], ["Cu", "2h", 0.5, 0.5, 0.301]]}}, "notes_on_the_results": {"notes": ["The relaxed crystal is itself among the listed phases, one from Alexandria.", "No lower state came from starting with parallel or opposed spins."]}, "run_times": {"relaxation_and_ground_state": ["The learned potential PET-MAD, first guess at the structure, which DFT may not use (10 atoms): 13 s on 4 vCPUs (AMD EPYC).", "r²SCAN single point, 11 runs: from 10 s (10 atoms, 144 k-points, light settings) to 46 s (20 atoms, 72 k-points, spin-polarised, light settings) on 4 vCPUs, summing to 4.3 min.", "r²SCAN relaxation (10 atoms, 256 k-points, 4 steps): 9 s on 16 vCPUs (AMD EPYC).", "r²SCAN single point with band energies (10 atoms, 256 k-points, bands at 130 k-points): 11 s on 16 vCPUs (AMD EPYC).", "Together these used 23 vCPU-minutes."]}}